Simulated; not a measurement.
{"kind": "the pinning of a ferroelectric domain wall by a point defect", "material": "Hf₀.₅Zr₀.₅O₂ (ordered, in planes that alternate along c)", "phase": "the polar orthorhombic phase (Pca2₁), with its long axis a, its polar and spacer layers of oxygen stacked along b, and its polar axis c. Its non-polar parent is taken as the cubic fluorite", "condition": "on its own relaxed lattice", "wall": "180° wall on (100), with the tetragonal pattern reversed and the polar layers in register", "domains": "B is A under the operation (a,b,−c) about a cation's site of the cubic fluorite. The tetragonal pattern is the oxygen columns' alternating shift along a.", "route": "As the wall moves, the threefold oxygens pass through the cations' plane, into the next tetrahedron along c.", "defect": "Ce in place of Hf, neutral", "site": "at (0, 0, 0) of the non-polar parent's cell", "method": "Plane-wave PAW DFT at 0 K, with no applied field and no zero-point energy, in our DFT code, whose builds are named with the runs below. The main method is r²SCAN+rVV10, on whose forces the structures were relaxed. The periodic cell has 192 sites and two walls, and is 42 Å long. Its vectors are held at the clean cell's, midway through a step. The defect repeats every 7.1 Å along the wall, one to 51 Å², and every energy is for that area. One wall was put at 6 places, 2.6 Å apart. At each, the defect began on its own site, wherever the switching had carried that, and its diffusion wasn't searched. Deep in a domain the defect lies 11.8 Å or more from either wall. Each time DFT relaxed it, the learned potential PET-MAD then relaxed 11 shaken copies, and DFT tried the lowest other forms that it found, and those from the wall's other places, if any. PET-MAD also relaxed up to 10 starts each time with one nearby oxygen moved by about 1 Å. DFT tried up to three low forms from those, and any like forms from the other places, short of a hop, which lowered none of the structures. A wall's stated distance leaves out any slide or lean of under a fifth of a step. At its lowest place, the host's moves and any empty site count from a clean cell whose wall lies only about there, which can shift them by 0.1 Å or more. A climbing elastic band joins each place to the next. It began on the clean wall's path, and on another too where PET-MAD found a lower one from other orders of the moving rows. The values in r²SCAN, PBEsol, LDA and HSE06 are single points on the main method's structures, stretched to each one's own lattice, which tend to agree better than separate relaxations would. Our DFT code's energies are on a shifted 2×2×1 k-mesh, at a cutoff of 540 eV (510 in HSE06). Its search for lower electronic states was on for each of those points, which were closed shells, without spin.", "numerical_checks": "For 55 cases in AlN, GaN and ZnO, a cell of 1.5 or 2 times the area, with longer columns, changed 54 bindings by 0.012 eV on average (7% of their mean size, and 0.15 eV at most, though some under 0.04 eV rose by half or more), and one by 0.22 eV, or 46% (GaN's N vacancy with a charge of +3, which took another form in the wider cell). But the barrier through the defect, less the clean wall's, fell in 46 of the 47 that have one, on average by about 100% of its mean size, and in nine enough to change its sign. For three defects in PbTiO₃, at 2.25 times the area, those two changes were 27% and 87%. For six at HfO₂'s Pbca wall, at twice the area, they were 7% and 104%, and for a charged vacancy the second changed sign. At another of HfO₂'s (010) walls three bindings fell by 8 to 38%, most for a charged vacancy that had held the wall partway through a step. So barriers, and such bindings, hold only for the cell that is named. Other walls of fluorites, and the niobates, hadn't been compared so. In 16 cases VASP's bindings on the same structures differed by 4% on average. Three times as many shaken copies changed none of 15 defects in AlN, HfO₂ and PbTiO₃ by over 1 meV, but shakes can miss a lower form altogether. Only fluorites can have had such starts, and the method says if they did. ", "series": ["The 180° wall on (100), with the tetragonal pattern reversed and the polar layers in register, moving so that the threefold oxygens pass through the cations' plane, into the next tetrahedron along c, in Hf₀.₅Zr₀.₅O₂ (ordered, in planes that alternate along c), on its own relaxed lattice, with a defect at (0, 0, 0) of the non-polar parent's cell, in a supercell of 192 sites, changing the defect", "The 180° wall on (100), with the tetragonal pattern reversed and the polar layers in register, moving so that the threefold oxygens pass through the cations' plane, into the next tetrahedron along c, with Ce in place of a cation, neutral, at (0, 0, 0) of the non-polar parent's cell, in a supercell of 192 sites, changing the crystal"], "lab_check": "No measured wall energy, barrier or binding energy was found for HfO₂ or ZrO₂, so these values are unchecked. Of the first twelve 180° walls calculated in Hf₀.₅Zr₀.₅O₂, the main method's lowest is the one that is locally Pbca, which is the one that has been imaged (PMC8814215). That is a weak test, since earlier calculations agree. A preprint's line scans find more La at two of HfO₂'s walls than in the domains (arXiv:2603.15041), and our mark, set beforehand, was that La paired with a vacancy binds by over 0.05 eV at more than half of the walls. It does so at four of the six that were calculated, one of them by only 0.07 eV, and the other two give no binding, since the vacancy hops. That too is weak, as it tests only a sign, and our rule for telling a hop was settled after those runs.", "doubts": ["Some of these results are doubtful; see the notes after them."], "frame": "The wall lies in the xy plane, with the domain A above it and B below, and a step moves it upwards, so that B grows. From the non-polar parent, A's cations are shifted against its anions towards +x, and B's towards −x, and at a 90° wall both towards +z as well. A row is a line of atoms along x.", "meanings": "The binding energy is how far the lowest of the wall's places lies below the defect deep in the domain that it prefers. It's about zero or negative for a defect that repels the wall. The highest climb is the largest rise from any place to a later one as the wall passes, where steps beyond those calculated are taken to have the clean barrier.", "binding_energy_eV": {"r²SCAN+rVV10": 0.254, "r²SCAN": 0.255, "PBEsol": 0.222, "LDA": 0.229, "HSE06": 0.245}, "energy_deep_in_B_less_that_deep_in_A_eV": {"r²SCAN+rVV10": 0.0, "r²SCAN": 0.0, "PBEsol": -0.001, "LDA": -0.002, "HSE06": 0.001}, "clean_wall's_barrier_eV": {"r²SCAN+rVV10": 0.112, "r²SCAN": 0.105, "PBEsol": 0.116, "LDA": 0.138, "HSE06": 0.106}, "highest_climb_to_pass_the_defect_upwards_and_downwards_eV": {"r²SCAN+rVV10": [0.367, 0.414], "r²SCAN": [0.361, 0.41], "PBEsol": [0.338, 0.38], "LDA": [0.369, 0.409], "HSE06": [0.352, 0.399]}, "agreement": "The methods agree on the sign of the defect's binding energy to the wall, and span 13% of the largest value. The methods agree on the sign of the highest climb to pass the defect, in the harder direction, less the clean wall's barrier, and span 13% of the largest value.", "as_the_wall_passes": {"states": ["defect deep in A", "wall 6.5 Å below the defect", "top of band 1", "wall 3.9 Å below the defect", "top of band 2", "wall 1.4 Å above the defect", "top of band 3", "wall 4.0 Å above the defect", "top of band 4", "wall 6.6 Å above the defect", "defect deep in B"], "energies_eV": {"r²SCAN+rVV10": [0.0, 0.021, 0.16, 0.046, 0.13, -0.255, 0.057, -0.004, 0.112, -0.011, 0.0], "r²SCAN": [0.0, 0.023, 0.155, 0.053, 0.129, -0.255, 0.044, -0.002, 0.103, -0.011, 0.0], "PBEsol": [0.0, 0.019, 0.158, 0.046, 0.136, -0.223, 0.06, 0.001, 0.115, -0.009, -0.001], "LDA": [0.0, 0.018, 0.178, 0.044, 0.152, -0.231, 0.081, 0.001, 0.138, -0.009, -0.002], "HSE06": [0.0, 0.023, 0.154, 0.054, 0.137, -0.245, 0.044, -0.001, 0.102, -0.012, 0.001]}}, "in_r²SCAN+rVV10": {"clean_wall_energy_mJ_per_m2": 250, "single_domain": {"lattice_Å": {"a": 5.251, "b": 5.039, "c": 5.063}, "change_of_polarisation_as_the_wall_passes_by_Berry_phases_µC_per_cm2": 134.4}, "deep_in_A": {"Ce in place of Hf": {"distances_to_the_nearest_counter_ions_Å": [2.12, 2.21, 2.23, 2.27, 2.33, 2.34, 2.38, 3.09], "Bader_charge": 2.41}, "furthest_move_of_a_host_atom": "O, by 0.20 Å"}, "deep_in_B": {"Ce in place of Hf": {"distances_to_the_nearest_counter_ions_Å": [2.12, 2.21, 2.23, 2.27, 2.33, 2.35, 2.39, 3.09], "Bader_charge": 2.41}, "furthest_move_of_a_host_atom": "O, by 0.20 Å"}, "at_the_lowest_of_the_wall's_places": {"Ce in place of Hf": {"distances_to_the_nearest_counter_ions_Å": [2.12, 2.17, 2.21, 2.35, 2.38, 2.39, 2.6, 2.78], "Bader_charge": 2.4}, "furthest_move_of_a_host_atom": "O, by 0.27 Å"}}, "from_the_last_filled_level_to_the_first_empty_one_on_the_k-mesh_deep_in_A_deep_in_B_and_at_the_lowest_place_eV": {"r²SCAN+rVV10": [2.27, 2.24, 2.32], "HSE06": [3.88, 3.85, 3.9], "with_the_walls_and_no_defect": {"r²SCAN+rVV10": 4.36, "HSE06": 5.48}}, "structure_in_r²SCAN+rVV10": {"about": "The atoms within 3.9 Å of the defect at the lowest of the wall's places, in Å from it.", "atoms": ["Ce 0.000 0.000 0.000", "O -0.558 -1.900 -0.744", "O 0.324 -0.816 1.979", "O 1.280 1.052 -1.465", "O -1.367 1.425 1.269", "O -1.314 1.160 -1.604", "O 1.215 1.663 1.212", "O 2.432 -0.775 0.474", "O -2.641 -0.747 0.433", "O 1.821 -1.645 -2.040", "Zr 2.374 0.089 2.367", "O -0.434 3.328 -0.754", "Zr -2.503 2.411 -0.288", "Zr 2.523 2.406 -0.298", "Hf 0.046 2.430 -2.609", "O -0.629 -0.921 -3.402", "Zr -2.719 0.091 2.341", "Hf -0.142 2.432 2.679", "Zr -2.540 -2.633 -0.298", "Zr 2.560 -2.628 -0.288", "Hf 0.003 -2.696 -2.601", "Hf -0.145 -2.647 2.693", "O 1.176 -3.404 1.162", "Zr 2.515 0.054 -2.940", "Zr -2.526 0.068 -2.941"]}, "notes_on_the_results": {"doubts": ["At 1 of its places the flat wall was no minimum, and all or part of it moved with no barrier."]}, "run_times": ["r²SCAN+rVV10 relaxation of the unit cell in our DFT code, with starts or steps proposed by the learned potential PET-MAD, and its Berry phases (12 atoms): 55 s on 8 vCPUs (AMD EPYC).", "r²SCAN+rVV10 relaxations and elastic bands of a clean wall in our DFT code, with starts or steps proposed by the learned potential PET-MAD and a rough term for long-range fields (96 atoms): 1,049 s on 16 vCPUs (AMD EPYC).", "r²SCAN+rVV10 single points in our DFT code, with a search for lower electronic states, 3 runs (96 to 192 atoms): 514 to 7,119 s each on 16 vCPUs (AMD EPYC, Intel Xeon).", "r²SCAN+rVV10 relaxations and elastic bands of the clean wall in the defect's cell, in our DFT code, with starts or steps proposed by the learned potential PET-MAD (192 atoms): 2,527 s on 32 vCPUs (AMD EPYC).", "r²SCAN+rVV10 relaxations of the defect with the wall at one place, in our DFT code, with starts or steps proposed by the learned potential PET-MAD, 8 runs (192 atoms): 272 to 607 s each on 16 vCPUs (AMD EPYC, Intel Xeon).", "r²SCAN+rVV10 relaxations in our DFT code, where the defect's forms at the wall's places differed, from each other's (192 atoms): 1,428 s on 16 vCPUs (Intel Xeon).", "a search by the learned potential PET-MAD for forms of the defect with one anion moved far, and r²SCAN+rVV10 relaxations in our DFT code of any low ones, 8 runs: 91 to 169 s each on 16 vCPUs (AMD EPYC, Intel Xeon).", "r²SCAN+rVV10 elastic bands of one step of the wall, in our DFT code, with starts or steps proposed by the learned potential PET-MAD, 4 runs (192 atoms): 1,538 to 2,574 s each on 16 vCPUs (Intel Xeon).", "r²SCAN relaxation of the unit cell in our DFT code, with starts or steps proposed by the learned potential PET-MAD, and its Berry phases (12 atoms): 61 s on 8 vCPUs (AMD EPYC).", "r²SCAN single points in our DFT code, with a search for lower electronic states, 2 runs (192 atoms): 1,567 to 2,560 s each on 16 vCPUs (AMD EPYC).", "PBEsol relaxation of the unit cell in our DFT code, with starts or steps proposed by the learned potential PET-MAD, and its Berry phases (12 atoms): 62 s on 8 vCPUs (AMD EPYC).", "PBEsol single points in our DFT code, with a search for lower electronic states, 2 runs (192 atoms): 370 to 3,350 s each on 16 vCPUs (Intel Xeon).", "LDA relaxation of the unit cell in our DFT code, with starts or steps proposed by the learned potential PET-MAD, and its Berry phases (12 atoms): 55 s on 8 vCPUs (AMD EPYC).", "LDA single points in our DFT code, with a search for lower electronic states, 2 runs (192 atoms): 613 to 1,494 s each on 16 vCPUs (Intel Xeon).", "HSE06 relaxation of the unit cell in our DFT code, with starts or steps proposed by the learned potential PET-MAD (12 atoms): 60 s on 8 vCPUs (AMD EPYC).", "HSE06 single points in our DFT code, with a search for lower electronic states, 2 runs (192 atoms): 3,895 to 13,933 s each on 32 vCPUs (AMD EPYC, Intel Xeon)."]}